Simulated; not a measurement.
{"formula": "C14H11N5", "space_group": "P-1", "property": "relaxed structure and formation energy", "method": {"name": "r²SCAN+rVV10", "program": "dft", "known_error": "On molecular and organic crystals with hydrogen in our tests, none with a Hubbard U, it put 14 formation energies 0.1 eV per atom below their measured enthalpies, and made volumes 5% too small, on average. Its competing phases and elements may have used any of our builds. Put on one zero, their energies agreed within 0.13 meV per atom in nine of ten, but about one magnetic run in fifty ended in another state."}, "notes": ["The hull is built from a list of measured and predicted phases of these elements, in the same method. Most of those were relaxed by a learned potential and then loosely by DFT, which in a few left the potential's cell as it was.", "The formation energy leaves out zero-point energy, which matters with so much hydrogen.", "The cohesive energy is relative to free atoms, and not to free molecules.", "An organic compound can lie far above the hull and still keep, since its bonds change only over high barriers.", "The groups are judged by their atoms' distances, and leave out bonds to metals.", "A label such as C1 counts that element's sites, in the structure's order.", "The formation energy is relative to graphite, H₂ molecules and N₂ molecules.", "Our list of phases has no other structure of this formula, so none was compared.", "In a crystal of molecules, the gap in r²SCAN+rVV10 was typically 35 to 45% narrower than by G₀W₀ in our tests."], "values": {"formation_energy_eV_per_atom": 0.031, "energy_above_hull_meV_per_atom": 215, "cohesive_energy_eV_per_atom": 5.22, "band_gap_eV": 3.02, "gap_is_direct": false, "least_direct_gap_eV": 3.08, "density_g_per_cm3": 1.47, "volume_Å3_per_atom": 9.4, "magnetic_order": "none", "covalent_groups_of_non_metals_per_formula_unit": {"C14H11N5": 1}, "dimensions_of_bonding": 0, "is_polar": false, "nearest_neighbours_Å": {"C–H": 1.08, "C–N": 1.16, "C–C": 1.39}, "neighbours": {"C1, C2, C5 and C10": "1 H at 1.08 to 1.09 Å and 2 C at 1.39 to 1.40 Å (C–C–C 119 to 121°)", "C3 and C7": "1 N at 1.34 to 1.38 Å and 2 C at 1.40 to 1.47 Å", "C4 and C9": "3 C at 1.40 to 1.47 Å", "C6": "2 N at 1.32 and 1.37 Å and 1 C at 1.41 Å", "C8 and C13": "1 H at 1.08 to 1.09 Å and 2 N at 1.31 to 1.36 Å (N–C–N 114 to 128°)", "C11": "1 N at 1.16 Å and 1 C at 1.42 Å (N–C–C 172°)", "C12": "2 H at 1.09 Å (108° apart), 1 N at 1.46 Å and 1 C at 1.52 Å (N–C–C 112°)", "C14": "3 H at 1.09 Å and 1 C at 1.52 Å", "H1, H2, H3, H4, H5, H6, H7, H8, H9, H10 and H11": "1 C at 1.08 to 1.09 Å", "N1, N2 and N4": "2 C at 1.31 to 1.38 Å (104 to 120° apart)", "N3": "3 C (1 at 1.36, 1 at 1.37 and 1 at 1.46 Å)", "N5": "1 C at 1.16 Å"}, "lowest_mixture_of_other_formulas": [{"formula": "C", "share_of_atoms": 0.433}, {"formula": "NH3", "space_group": "P2_13", "share_of_atoms": 0.4, "formation_energy_eV_per_atom": -0.365, "structure_is_from": "the Materials Project"}, {"formula": "C3H6N6", "space_group": "P2_1/c", "share_of_atoms": 0.167, "formation_energy_eV_per_atom": -0.23}], "energy_above_that_mixture_meV_per_atom": 215}, "structure": {"cell": {"a": 7.842, "b": 8.433, "c": 9.457, "alpha": 107.97, "beta": 105.88, "gamma": 94.15}, "sites": [["C", "2i", 0.0426, 0.4356, 0.2625], ["C", "2i", 0.0544, 0.3045, 0.1357], ["C", "2i", 0.055, 0.8762, 0.1445], ["C", "2i", 0.0728, 0.7388, 0.012], ["C", "2i", 0.0966, 0.4719, 0.755], ["C", "2i", 0.1042, 0.9545, 0.7018], ["C", "2i", 0.1105, 0.0796, 0.8435], ["C", "2i", 0.1919, 0.0811, 0.3881], ["C", "2i", 0.214, 0.6441, 0.0291], ["C", "2i", 0.2246, 0.512, 0.9006], ["C", "2i", 0.347, 0.6686, 0.1745], ["C", "2i", 0.3472, 0.832, 0.5937], ["C", "2i", 0.3802, 0.0505, 0.8551], ["C", "2i", 0.4341, 0.6956, 0.6448], ["H", "2i", 0.1049, 0.368, 0.6564], ["H", "2i", 0.1433, 0.4648, 0.3757], ["H", "2i", 0.164, 0.234, 0.1498], ["H", "2i", 0.2334, 0.7791, 0.4868], ["H", "2i", 0.3168, 0.1476, 0.4795], ["H", "2i", 0.3317, 0.4389, 0.9167], ["H", "2i", 0.3355, 0.604, 0.6534], ["H", "2i", 0.4432, 0.9147, 0.5722], ["H", "2i", 0.4968, 0.6293, 0.5593], ["H", "2i", 0.4631, 0.2504, 0.2409], ["H", "2i", 0.475, 0.9381, 0.1087], ["N", "2i", 0.0422, 0.1288, 0.4158], ["N", "2i", 0.205, 0.9611, 0.2624], ["N", "2i", 0.2789, 0.9392, 0.7121], ["N", "2i", 0.2865, 0.1371, 0.9382], ["N", "2i", 0.4622, 0.6732, 0.2836]], "relaxed_in": "r²SCAN+rVV10", "before_relaxation": {"source": "a measured one from the Crystallography Open Database", "space_group": "P-1", "cell": {"a": 7.967, "b": 8.667, "c": 9.685, "alpha": 109.2, "beta": 107.55, "gamma": 92.01}, "sites": [["C", "2i", 0.0416, 0.4285, 0.2575], ["C", "2i", 0.0533, 0.2998, 0.1317], ["C", "2i", 0.0539, 0.8757, 0.1476], ["C", "2i", 0.0719, 0.7395, 0.0152], ["C", "2i", 0.0951, 0.4775, 0.7604], ["C", "2i", 0.1053, 0.9571, 0.7027], ["C", "2i", 0.1103, 0.0825, 0.8402], ["C", "2i", 0.1881, 0.0816, 0.3867], ["C", "2i", 0.2109, 0.6437, 0.0323], ["C", "2i", 0.2212, 0.5137, 0.9049], ["C", "2i", 0.3449, 0.6673, 0.1791], ["C", "2i", 0.346, 0.8322, 0.5987], ["C", "2i", 0.3777, 0.057, 0.8533], ["C", "2i", 0.4231, 0.6954, 0.6486], ["H", "2i", 0.102, 0.3889, 0.6739], ["H", "2i", 0.128, 0.4525, 0.3569], ["H", "2i", 0.1485, 0.2373, 0.146], ["H", "2i", 0.2478, 0.7835, 0.4986], ["H", "2i", 0.2969, 0.1402, 0.4648], ["H", "2i", 0.3153, 0.4498, 0.9178], ["H", "2i", 0.3308, 0.6301, 0.6625], ["H", "2i", 0.439, 0.8963, 0.5825], ["H", "2i", 0.4667, 0.624, 0.569], ["H", "2i", 0.4781, 0.2571, 0.2534], ["H", "2i", 0.4958, 0.9277, 0.1104], ["N", "2i", 0.0401, 0.1287, 0.4142], ["N", "2i", 0.2034, 0.962, 0.263], ["N", "2i", 0.2786, 0.9435, 0.713], ["N", "2i", 0.2855, 0.1437, 0.9345], ["N", "2i", 0.4576, 0.6733, 0.2878]]}}, "measured": ["Measured at 120 K: a = 7.967 Å, b = 8.667 Å, c = 9.685 Å, α = 109.20°, β = 107.55° and γ = 92.01° (Pawar and Chang, Organic letters, 2015; COD 1518657). The relaxed volume is 5.3% smaller. In the measured cell, the relaxed fractional coordinates put every atom but H within 0.11 Å of its measured place, and every H within 0.29 Å. A measured place of H is often rough, above all where it was found with X-rays, which hardly see H and put it too near the atom that it is bonded to."], "notes_on_the_results": {"notes": ["DFT reaches this structure both by itself and after a learned potential has taken the relaxation's first steps. No distortion of lower symmetry was looked for, except any that an order of spins or orbitals brings, so the crystal may be unstable against one.", "Its volume ends 5% smaller than in the measured structure from which it began. The calculation leaves out thermal and zero-point expansion.", "The strongest bonds, judged by their lengths, form separate C₁₄H₁₁N₅ groups, and the shortest contact between those is H–H at 2.13 Å. Between atoms other than H it is N–N at 3.19 Å.", "No moments survive from a start with parallel spins.", "The band gap is indirect, from the zone-boundary point k = (0.5, −0.5, 0) to a point near k = (0.22, 0.4, −0.47). The least direct gap lies at a point near k = (0.36, −0.53, 0.21). Here k is in the reciprocal axes of the conventional cell."]}, "run_times": {"relaxation_and_ground_state": ["The learned potential PET-MAD, first guess at the structure, which DFT may not use (60 atoms): 33 s on 4 vCPUs (AMD EPYC).", "r²SCAN+rVV10 single point, 2 runs (60 atoms, 18 k-points, spin-polarised): 21 to 30 s each on 16 vCPUs (Intel Xeon).", "r²SCAN+rVV10 relaxation, 5 runs (60 atoms): from 13 s (18 k-points, 2 steps) to 48 s (96 k-points, 2 steps) on 16 vCPUs, summing to 2.5 min.", "r²SCAN+rVV10 single point with band energies, 2 runs (60 atoms, 18 k-points): 23 s (bands at 52 k-points) and 39 s (bands at 94 k-points) on 16 vCPUs (Intel Xeon).", "Together these used 73 vCPU-minutes."]}}